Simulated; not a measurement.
{"formula": "Ni2Pd5", "space_group": "C2/c", "property": "plasma frequency and Fermi velocity", "method": {"name": "r²SCAN", "program": "The DFT code and BoltzTraP2 26.3.1", "known_error": "In our tests on 28 metals, its plasma frequencies missed the measured ones by 13% in the median and were mostly too high, most of all in the magnets Fe and FeSn, at 1.7 and 2.6 times the measured."}, "notes": ["BoltzTraP2 interpolated the bands from 6253 irreducible k-points. The sums over the Fermi surface are at 300 K, without spin–orbit coupling. The plasma frequency is Drude's, unscreened. All electrons are taken to have one mean free path λ, which isn't calculated. Correlations that make electrons heavier are left out.", "These are the figures of the magnetic order that is given, and can change much with that order.", "The remaining notes are on the crystal's structure and ground state.", "r²SCAN can give a metal moments that are too large, or that the real one lacks, and can choose the wrong order."], "caution": "The crystal's structure or ground state is in some doubt; see the notes after the results.", "values": {"plasma_frequency_eV": 4.14, "rms_fermi_velocity_1e5_m_per_s": 3.3, "resistivity_times_mean_free_path_1e-16_ohm_m2": 13.3, "lowest_plasma_frequency_eV": 4.0, "highest_plasma_frequency_eV": 4.27, "resistivity_times_mean_free_path_along_best_axis_1e-16_ohm_m2": 12.1, "resistivity_times_mean_free_path_along_worst_axis_1e-16_ohm_m2": 14.4, "spin_polarisation_of_current_percent": 62}, "structure": {"cell": {"a": 12.117, "b": 4.643, "c": 7.005, "beta": 94.46}, "sites": [["Ni", "8f", 0.0715, 0.1816, 0.1092], ["Pd", "4e", 0, 0.7089, 0.25], ["Pd", "8f", 0.1326, 0.3266, 0.4577], ["Pd", "8f", 0.2158, 0.1649, 0.822]], "relaxed_in": "r²SCAN", "starting_structure": "a calculated one from the Alexandria database"}, "ground_state": {"method": "r²SCAN", "program": "dft", "energy_above_hull_meV_per_atom": 49, "magnetic_order": "ferromagnetic"}, "notes_on_the_results": {"notes": ["The plasma frequency is 4.27 eV at 7° from [101], 4.14 at 23° from [10−1] and 4.00 along b, with a root mean square of 4.14.", "The resistivity times λ is 12.1 × 10⁻¹⁶ Ω m² normal to the ab plane, 13.7 along a and 14.4 along b, with a harmonic mean of 13.3.", "The mean plasma frequency is 3.72 eV for the majority spin and 1.81 eV for the minority spin, which add in squares. In these sums the two spins have 0.15 and 0.69 states per eV and atom, with root-mean-square velocities of 7.02 and 1.60 × 10⁵ m/s. With one relaxation time, the current's spin polarisation is 62%, in favour of the majority spin.", "The remaining notes are on the crystal's structure and ground state.", "Another structure of this formula, one from our own calculations in space group I4/mmm, lies 48 meV per atom below the crystal."]}, "run_times": {"this_property": ["r²SCAN single point with band energies, 44 runs (14 atoms, 480 k-points, spin-polarised): from 52 s (bands at 112 k-points) to 2.2 min (bands at 284 k-points) on 16 vCPUs, summing to 63 min.", "BoltzTraP2, band interpolation and Boltzmann transport, 4 runs (14 atoms): from 19 s (22 bands, 112 irreducible k-points) to 45 s (22 bands, 2,261 irreducible k-points) on 4 vCPUs (AMD EPYC), summing to 1.9 min.", "BoltzTraP2, band interpolation and Boltzmann transport (14 atoms, 23 bands, 6,253 irreducible k-points): 1.9 min on 32 vCPUs (Intel Xeon).", "Together these used 18 vCPU-hours."]}}